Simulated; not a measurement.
{"formula": "K2EuWO4(PO4)", "space_group": "Ibca", "property": "orbital make-up of the electronic states", "method": {"name": "r²SCAN, with Löwdin's projections of the states", "program": "our DFT code", "known_error": "In our tests on 61 crystals, our DFT code and VASP agreed within 0.05 eV on a centre and 1 point on a share nine times in ten, but another choice of orbitals often changes a share by 10 to 60% of itself, and typically moves a centre by 0.1 eV, or by 0.3 for an early metal's d and 0.7 for a metal's p."}, "notes": ["Our DFT code projects the states on free atoms' orbitals, made orthogonal by Löwdin's method, and our own script averages over energy, so counts and shares are approximate.", "A shell's centre is the mean energy of the middle 80% of its filled states, over all its element's atoms, and its marks are the means around their 10% and 90% points. Its count includes its share of the bonds, so a formally empty shell has one too.", "What a shell has below the lowest energy that is counted, as in the 2s bands of N, O and F, is left out, so its count can be short.", "Energies are from the valence-band top, and states are counted down to −12 eV, or −17 for K 3p. A shell may have gaps between its marks, so its centre is a mean and needn't be a level. Weight in a distant band can pull a mark far out, and the centre too.", "The shares of the highest filled and the lowest empty state are means over any states that are degenerate with them. Those within 0.3 eV can differ, since a flatter band nearby can outweigh that state.", "The rest of the states lies in shells that aren't named, such as most elements' outer s, or in no orbital, as between the atoms. Most metals' empty p shells aren't projected on, so their neighbours' counts and shares take in part of that weight.", "The d shell of Eu is wide enough to take in part of the neighbours' states, so its weight in the filled states can be too high.", "These states are calculated without spin–orbit coupling, which would split Eu 4f and W 5d.", "The remaining notes are on the crystal's structure and ground state.", "r²SCAN puts Eu's filled 4f levels too high, which narrows the gap of a compound of divalent Eu or closes it, and its volume can be 5% too small. It also binds trivalent Eu too weakly, by about 0.6 eV for each Eu atom beyond its usual error, in our test against measurement.", "Beside the open 4f shell of trivalent Ce, Eu or Yb, the gap in r²SCAN usually opens at the 4f levels, and was 4 to 8 times too narrow in our tests on five oxides.", "r²SCAN can choose the wrong magnetic order, or give one to a crystal that really has none."], "caution": "The crystal's structure or ground state is in some doubt; see the notes after the results.", "structure": {"cell": {"a": 7.006, "b": 12.322, "c": 19.738}, "sites": [["K", "16f", 0.0341, 0.0775, 0.1562], ["Eu", "8d", 0.25, 0.3279, 0], ["W", "8e", 0, 0.25, 0.3322], ["P", "8d", 0.25, 0.0731, 0], ["O", "16f", 0.065, 0.1371, 0.7819], ["O", "16f", 0.0807, 0.1517, 0.0117], ["O", "16f", 0.2025, 0.215, 0.3835], ["O", "16f", 0.2204, 0.0011, 0.5613]], "relaxed_in": "r²SCAN", "starting_structure": "a measured one from the Crystallography Open Database"}, "values": {"filled_shells": {"K 3p": {"electrons_per_atom": 6.0, "centre_eV": -11.42, "lower_mark_eV": -11.5, "upper_mark_eV": -11.3}, "Eu 5d": {"electrons_per_atom": 1.1, "centre_eV": -3.33, "lower_mark_eV": -5.8, "upper_mark_eV": -1.2}, "Eu 4f": {"electrons_per_atom": 6.2, "centre_eV": -0.81, "lower_mark_eV": -1.6, "upper_mark_eV": -0.2}, "W 5d": {"electrons_per_atom": 3.2, "centre_eV": -3.75, "lower_mark_eV": -4.2, "upper_mark_eV": -3.4}, "P 3p": {"electrons_per_atom": 1.0, "centre_eV": -4.88, "lower_mark_eV": -5.4, "upper_mark_eV": -3.3}, "O 2p": {"electrons_per_atom": 4.9, "centre_eV": -2.35, "lower_mark_eV": -4.8, "upper_mark_eV": -0.7}}, "shares_within_0.3_eV_of_the_valence_band_top_percent": {"Eu 4f": 67, "O 2p": 31, "Eu 5d": 1, "the rest": 2}, "shares_within_0.3_eV_of_the_conduction_band_bottom_percent": {"Eu 4f": 87, "O 2p": 11, "Eu 5d": 1, "the rest": 2}, "shares_of_the_highest_filled_state_percent": {"Eu 4f": 55, "O 2p": 43, "the rest": 2}, "shares_of_the_lowest_empty_state_percent": {"Eu 4f": 89, "O 2p": 8, "the rest": 2}, "other_spins_edge_below_the_valence_band_top_eV": 0.36, "other_spins_edge_above_the_conduction_band_bottom_eV": 3.81, "top_and_bottom_have_opposite_spins": false}, "ground_state": {"method": "r²SCAN", "program": "our DFT code", "energy_above_hull_meV_per_atom": 0, "magnetic_order": "ferromagnetic", "kind_of_order_is_decided_in_this_method": false}, "notes_on_the_results": {"notes": ["The highest energy at which K 3p holds most of the states is −11.28 eV, and the next band begins 3.45 eV above that.", "The remaining notes are on the crystal's structure and ground state.", "Its Eu has a moment of about 6 μB, which marks it as trivalent, or nearly so. The real trivalent ion has no moment in its ground state, since its orbital moment, which is left out here, cancels its spin. r²SCAN also puts its one empty majority-spin 4f level at or just above the Fermi level, which closes any real gap or makes it far too narrow.", "The magnetic order is undecided, since the lowest states are too close to rank with confidence."]}, "run_times": {"this_property": ["Our DFT code, r²SCAN single point with density of states (52 atoms, 5×5×5 k-mesh, 9×9×9 k-mesh for the density of states, spin-polarised): 15 min on 16 vCPUs (AMD EPYC)."]}}